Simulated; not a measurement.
{"formula": "Sr2Ni4GeAs3", "space_group": "P-4m2", "property": "orbital make-up of the electronic states", "method": {"name": "r²SCAN, with Löwdin's projections of the states", "program": "our DFT code", "known_error": "In our tests on 61 crystals, our DFT code and VASP agreed within 0.05 eV on a centre and 1 point on a share nine times in ten, but another choice of orbitals often changes a share by 10 to 60% of itself, and typically moves a centre by 0.1 eV, or by 0.3 for an early metal's d and 0.7 for a metal's p."}, "notes": ["Our DFT code projects the states on free atoms' orbitals, made orthogonal by Löwdin's method, and our own script averages over energy, so counts and shares are approximate.", "A shell's centre is the mean energy of the middle 80% of its filled states, over all its element's atoms, and its marks are the means around their 10% and 90% points. Its count includes its share of the bonds, so a formally empty shell has one too.", "Energies are from the Fermi level, and states are counted down to −12 eV, or −17 for Ge 4s, Ge 4p, As 4s and As 4p. A shell may have gaps between its marks, so its centre is a mean and needn't be a level. Weight in a distant band can pull a mark far out, and the centre too.", "Densities of states are of both spins, and are converged to about 5%, except beside narrow peaks and in dips. Those at the Fermi level are averaged over about 0.1 eV, so beside a steep edge they take in its tail.", "The rest of the states lies in shells that aren't named, such as most elements' outer s, or in no orbital, as between the atoms. Most metals' empty p shells aren't projected on, so their neighbours' counts and shares take in part of that weight.", "The empty d shell of Sr is projected on for the shares, and not for the counts.", "The d shell of Sr is wide enough to take in part of the neighbours' states, so its weight at the Fermi level can be too high."], "structure": {"cell": {"a": 4.187, "c": 9.757}, "sites": [["Sr", "2g", 0, 0.5, 0.2478], ["Ni", "1a", 0, 0, 0], ["Ni", "1b", 0.5, 0.5, 0], ["Ni", "2g", 0, 0.5, 0.6209], ["Ge", "1c", 0.5, 0.5, 0.5], ["As", "1d", 0, 0, 0.5], ["As", "2g", 0, 0.5, 0.8741]], "relaxed_in": "r²SCAN", "starting_structure": "a calculated one from the Alexandria database"}, "values": {"filled_shells": {"Ni 3d": {"electrons_per_atom": 8.9, "centre_eV": -1.91, "lower_mark_eV": -3.6, "upper_mark_eV": -0.7}, "Ge 4s": {"electrons_per_atom": 1.6, "centre_eV": -8.66, "lower_mark_eV": -10.8, "upper_mark_eV": -3.2}, "Ge 4p": {"electrons_per_atom": 3.1, "centre_eV": -3.31, "lower_mark_eV": null, "upper_mark_eV": -0.7}, "As 4s": {"electrons_per_atom": 1.7, "centre_eV": -11.6, "lower_mark_eV": -12.5, "upper_mark_eV": -7.4}, "As 4p": {"electrons_per_atom": 4.0, "centre_eV": -3.82, "lower_mark_eV": -5.6, "upper_mark_eV": -1.0}}, "states_at_the_fermi_level_per_eV_per_atom": 0.58, "mean_states_per_eV_per_atom_in_ranges_from_the_fermi_level": {"−1.5 to 0 eV": 0.93, "−0.3 to 0 eV": 0.68, "0 to 0.3 eV": 0.53, "0 to 1.5 eV": 0.37}, "shares_at_the_fermi_level_percent": {"Ni 3d": 52, "As 4p": 22, "Sr 4d": 12, "Ge 4p": 5, "As 4s": 2, "Ge 4s": 2, "the rest": 5}, "states_at_the_fermi_level_per_eV_per_atom_of_its_element": {"Sr 4d": 0.35, "Ni 3d": 0.75, "Ge 4s": 0.092, "Ge 4p": 0.31, "As 4s": 0.04, "As 4p": 0.43}}, "ground_state": {"method": "r²SCAN", "program": "our DFT code", "energy_above_hull_meV_per_atom": 42, "magnetic_order": "none"}, "notes_on_the_results": {"notes": ["Part of Ge 4p lies far down, among the s bands, which pull its lower mark down to −7.3 eV, so that isn't given as a value.", "Within 1.5 eV of the Fermi level the density of states, per eV and atom and averaged over about 0.1 eV, is highest (2.00) at the lower end of that range. Within 1.5 eV of the Fermi level it is lowest (0.21) at the upper end of that range."]}, "run_times": {"this_property": ["Our DFT code, r²SCAN single point with density of states, 2 runs (10 atoms, 324 k-points, 1,792-point k-mesh for the density of states): 35 to 45 s each on 16 vCPUs (AMD EPYC).", "Of these, the runs added for the analysis of the shells (methods run: r²SCAN) used 12 vCPU-minutes.", "Of these, the runs added for the analysis of the Fermi level (methods run: r²SCAN) used 9.3 vCPU-minutes.", "A calculation may also rest on runs that weren't added for it."]}}